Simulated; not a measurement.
{"formula": "ThS2", "space_group": "Pnma", "property": "spin–orbit splittings at the band edges", "method": {"name": "r²SCAN with spin–orbit coupling", "program": "dft", "known_error": "In our tests on 11 semiconductors with no atom heavier than tellurium, r²SCAN's split-off energies were typically 5% under the measured ones (in Carrier and Wei, arXiv:cond-mat/0403409), while its gaps are usually too narrow, and its spin splittings have had only one test against measurement (Sakano et al., arXiv:1205.3005)."}, "notes": ["The bands, and so the gap, were made self-consistent with spin–orbit coupling, with no atom moved.", "The crystal has an inversion, which with time reversal keeps every level twofold, so no band's spins are split.", "The remaining notes are on the crystal's structure and ground state.", "A real form can lie above another if it is made at high pressure or temperature. DFT can also misrank two forms, as r²SCAN puts rutile above anatase, and hcp Co above bcc.", "The gap in r²SCAN is typically 20 to 30% too narrow, by our tests."], "structure": {"cell": {"a": 7.287, "b": 4.31, "c": 8.648}, "sites": [["Th", "4c", 0.2499, 0.25, 0.1163], ["S", "4c", 0.3605, 0.25, 0.4287], ["S", "4c", 0.4729, 0.25, 0.8354]], "relaxed_in": "r²SCAN", "starting_structure": "a measured one from the Crystallography Open Database"}, "values": {"r²SCAN_gap_without_the_coupling_eV": 1.42, "r²SCAN_gap_with_the_coupling_eV": 1.35, "valence_top_at": "Γ", "conduction_bottom_at": "Γ", "valence_split_off_energy_eV": 0.38, "valence_spin_splitting_meV": 0, "valence_spin_splitting_coefficient_α_eV_Å": 0, "conduction_spin_splitting_meV": 0, "conduction_spin_splitting_coefficient_α_eV_Å": 0}, "ground_state": {"method": "r²SCAN", "program": "dft", "energy_above_hull_meV_per_atom": 13, "magnetic_order": "none"}, "notes_on_the_results": {"notes": ["Without the coupling, the valence edge at Γ has three levels within 186 meV. With it, the second pair of levels there lies 119 meV lower than the first, and the third 462 meV lower. That fits one threefold level which the crystal field has split, with a split-off energy of 380 meV, though the levels' orbitals weren't examined.", "Without the coupling, the conduction edge isn't a threefold level that lies clear of the other bands, so it gets no split-off energy.", "The remaining notes are on the crystal's structure and ground state.", "The crystal lies 13 meV per atom above another structure of this formula, one from Alexandria in space group Fm-3m."]}, "run_times": {"this_property": ["r²SCAN+SOC single point with band energies (12 atoms, 32 k-points, with a search for the band edges over many further k-points): 13 s on 16 vCPUs (AMD EPYC)."]}}